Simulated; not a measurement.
{"material": "amorphous Ti₀.₇Be₀.₃O₁.₇ on Si", "family": "amorphous insulators on silicon, germanium and other cubic channels", "design": {"channel": "Si", "host": "Ti", "guest": "Be", "share": 0.3, "nitrogen": 0}, "what": "one cell of amorphous Ti₀.₇Be₀.₃O₁.₇", "formula": "Be12Ti28O68", "method": "Quenched from the melt with the learned potential PET-MAD, which also gave the vibrations, and relaxed with its cell in r²SCAN (our DFT code). The gap with vibrations is from one snapshot, so its difference from the gap at rest is noisy. A gap is at Γ. It passes over one filled level for every 20 anions, and up to as many empty ones that are spread over fewer than ten atoms. The number of empty levels that are passed over is 0 in r²SCAN, 0 in HSE06, and in dielectric-dependent PBE0 0 at rest and 2 in the snapshot. So those four gaps may not all end on the same level. With no empty level passed over in each, and the same filled ones, the gaps would be 3.24, 4.47, 5.14 and 4.88 eV. Our DFT code is version 0.2.0, and VASP is version 6.6.1, in our patched build r10. PET-MAD gives forces in two ways, as the gradient of its energy and by a quicker direct prediction, which needn't agree with it. This cell was quenched with the gradient, and the glasses in the method's own check against measurements with the direct forces. The optical permittivity is from r²SCAN in VASP.", "check_against_measurements": {"summary": "This method failed its check, against internal photoemission from one group on 12 channels and photoemission from seven groups on silicon. Between channels, a change in the insulator's conduction edge over the channel's valence edge was 0.68 eV off (root mean square), where 0.5 was allowed and predicting no change gives 0.70. A change of insulator was 0.69 eV off for electrons, against 0.64, and 0.87 for holes, against 0.92. Without silica, both were about twice as far off as predicting no change. Against internal photoemission, the conduction edges of insulators other than silica lay 0.5 eV too low on silicon, on average, and 0.5 eV too high on germanium. Barriers for holes were 0.7 eV too high on average, and Al₂O₃'s and HfO₂'s on silicon 0.9 to 2.3 eV too high. Nine of the alloy channels weren't compared, SiGe among them. The channel's gap, which the barrier for electrons subtracts, is unchecked, as are the density, the permittivity and the bonds.", "properties": {}}, "caveats": ["By our own rule, a cell is partly crystallised if its cations' strongest Bragg peak is over half a perfect crystal's. Glassy ones have 0.15 to 0.4 of it, and some lie between.", "The hybrid's gaps of these glasses can miss those of real films by about 2 eV either way. Silica's is 9.9 eV against a measured 8.9 (Afanas'ev and Stesmans, 2000)."], "quench_ps": 14.1, "partly_crystallised": false, "density_g_cm3": 3.164, "optical_permittivity_zz": 4.172, "gap_ev": {"r2scan": 3.24, "hse06": 4.472, "dielectric_dependent_pbe0": 5.141, "dielectric_dependent_pbe0_with_vibrations": 5.117}, "cations": {"Be": {"anions_around": 3.667, "median_bond_angstrom": 1.606}, "Ti": {"anions_around": 5.286, "median_bond_angstrom": 1.922}}, "largest_force_left_ev_angstrom": 0.048, "structure_from_learned_potential": {"lattice_angstrom": [[11.076, 0.0, 0.0], [0.0, 11.076, 0.0], [0.0, 0.0, 11.076]], "sites_fractional": [["Ti", 0.0289, 0.0057, 0.6086], ["O", 0.1356, 0.0762, 0.7226], ["O", 0.6354, 0.3538, 0.7457], ["Ti", 0.1682, 0.1878, 0.1335], ["Be", 0.0421, 0.6147, 0.4526], ["Ti", 0.8673, 0.4021, 0.4119], ["O", 0.6846, 0.1154, 0.7042], ["Ti", 0.9758, 0.9946, 0.1248], ["Ti", 0.4722, 0.2054, 0.2325], ["O", 0.2718, 0.2061, 0.5425], ["Be", 0.8336, 0.6508, 0.3775], ["O", 0.1347, 0.2124, 0.9576], ["O", 0.3285, 0.4428, 0.9553], ["Be", 0.6253, 0.5619, 0.4424], ["Ti", 0.2837, 0.745, 0.3153], ["Be", 0.5128, 0.8288, 0.231], ["Ti", 0.6698, 0.5757, 0.9391], ["O", 0.1414, 0.0277, 0.0735], ["Ti", 0.3968, 0.4454, 0.3062], ["O", 0.409, 0.7517, 0.1736], ["O", 0.9673, 0.0386, 0.9011], ["O", 0.7879, 0.7065, 0.6803], ["O", 0.404, 0.949, 0.0505], ["Ti", 0.8361, 0.1054, 0.8094], ["O", 0.198, 0.8818, 0.9079], ["O", 0.889, 0.1069, 0.607], ["Be", 0.4526, 0.3804, 0.0212], ["O", 0.5388, 0.0353, 0.8618], ["O", 0.8044, 0.3443, 0.5638], ["O", 0.711, 0.7009, 0.0375], ["O", 0.3317, 0.6888, 0.4622], ["O", 0.3044, 0.0977, 0.863], ["O", 0.4939, 0.2539, 0.9488], ["O", 0.8485, 0.7282, 0.2579], ["Ti", 0.5398, 0.8542, 0.5145], ["O", 0.9737, 0.1677, 0.1488], ["O", 0.7496, 0.1957, 0.9089], ["O", 0.1638, 0.142, 0.2925], ["O", 0.2213, 0.3258, 0.7721], ["Ti", 0.3122, 0.815, 0.0492], ["O", 0.7663, 0.939, 0.8195], ["O", 0.0951, 0.0451, 0.4706], ["O", 0.6197, 0.7105, 0.4863], ["Ti", 0.7375, 0.0907, 0.5093], ["Ti", 0.0292, 0.7388, 0.2005], ["O", 0.0255, 0.4345, 0.91], ["O", 0.5746, 0.63, 0.8163], ["Ti", 0.6312, 0.9547, 0.7454], ["O", 0.5123, 0.5315, 0.3622], ["Be", 0.1332, 0.9938, 0.3419], ["O", 0.1135, 0.6948, 0.3445], ["O", 0.7914, 0.4929, 0.868], ["Be", 0.6907, 0.3985, 0.6265], ["O", 0.541, 0.491, 0.9858], ["O", 0.3433, 0.1708, 0.1161], ["Ti", 0.6412, 0.6639, 0.6565], ["O", 0.1249, 0.5769, 0.56], ["O", 0.0108, 0.2897, 0.5058], ["O", 0.3582, 0.5465, 0.7193], ["O", 0.7596, 0.5296, 0.3848], ["O", 0.2145, 0.3734, 0.3605], ["O", 0.4459, 0.1977, 0.6868], ["Ti", 0.8125, 0.2135, 0.1599], ["O", 0.9177, 0.6765, 0.4828], ["O", 0.6056, 0.1879, 0.4974], ["O", 0.4514, 0.3692, 0.1663], ["O", 0.3367, 0.7077, 0.9126], ["O", 0.6262, 0.1541, 0.1893], ["Ti", 0.5837, 0.2205, 0.8045], ["Ti", 0.1322, 0.0362, 0.8975], ["Ti", 0.4463, 0.1618, 0.5008], ["Ti", 0.1491, 0.2399, 0.4345], ["O", 0.4234, 0.0854, 0.334], ["O", 0.2327, 0.7697, 0.6915], ["Be", 0.8989, 0.7467, 0.5999], ["Ti", 0.1705, 0.369, 0.9316], ["O", 0.2799, 0.5617, 0.2461], ["Be", 0.3766, 0.9625, 0.388], ["O", 0.83, 0.3413, 0.0644], ["Be", 0.6899, 0.0201, 0.2308], ["O", 0.6361, 0.8847, 0.1999], ["O", 0.9739, 0.8607, 0.6268], ["O", 0.9148, 0.2622, 0.7649], ["Be", 0.915, 0.2625, 0.6166], ["Ti", 0.412, 0.5643, 0.8667], ["O", 0.4685, 0.8537, 0.3596], ["Ti", 0.777, 0.8129, 0.1341], ["O", 0.538, 0.8135, 0.681], ["O", 0.442, 0.2953, 0.3793], ["O", 0.7506, 0.0436, 0.3618], ["O", 0.8046, 0.0144, 0.1357], ["O", 0.041, 0.5895, 0.1416], ["O", 0.4249, 0.9932, 0.5303], ["O", 0.185, 0.7854, 0.146], ["Ti", 0.1313, 0.4861, 0.241], ["O", 0.6718, 0.9444, 0.5616], ["O", 0.2506, 0.9088, 0.3483], ["O", 0.6304, 0.5138, 0.5813], ["Ti", 0.2769, 0.1911, 0.7144], ["Ti", 0.8766, 0.3609, 0.9019], ["Be", 0.2501, 0.7881, 0.8219], ["O", 0.0018, 0.4889, 0.361], ["O", 0.8234, 0.2887, 0.3059], ["O", 0.9373, 0.8315, 0.0733], ["Ti", 0.2613, 0.6381, 0.6057], ["O", 0.1541, 0.363, 0.1243], ["O", 0.0254, 0.9324, 0.2639], ["Ti", 0.4225, 0.092, 0.971]]}, "structure_after_r2scan": {"lattice_angstrom": [[11.056, 0.213, -0.321], [0.213, 11.147, 0.016], [-0.321, 0.016, 10.813]], "sites_fractional": [["Ti", 0.0258, 0.0015, 0.6162], ["O", 0.1298, 0.0798, 0.7312], ["O", 0.6315, 0.3475, 0.7462], ["Ti", 0.1548, 0.214, 0.1457], ["Be", 0.0583, 0.6107, 0.4631], ["Ti", 0.866, 0.393, 0.4033], ["O", 0.6765, 0.1133, 0.7099], ["Ti", 0.958, 0.0024, 0.1065], ["Ti", 0.4449, 0.2051, 0.2414], ["O", 0.2531, 0.202, 0.5481], ["Be", 0.8549, 0.6423, 0.3939], ["O", 0.137, 0.2229, 0.9578], ["O", 0.3419, 0.4498, 0.9535], ["Be", 0.641, 0.5695, 0.4499], ["Ti", 0.2841, 0.7407, 0.3185], ["Be", 0.5003, 0.866, 0.2042], ["Ti", 0.7012, 0.5278, 0.9481], ["O", 0.1285, 0.0338, 0.0816], ["Ti", 0.4195, 0.4533, 0.3043], ["O", 0.4056, 0.746, 0.1942], ["O", 0.9667, 0.0382, 0.9127], ["O", 0.7968, 0.7227, 0.6898], ["O", 0.4152, 0.9387, 0.0863], ["Ti", 0.8303, 0.1034, 0.8167], ["O", 0.212, 0.8869, 0.9144], ["O", 0.8789, 0.0977, 0.6084], ["Be", 0.4609, 0.3733, 0.0205], ["O", 0.5436, 0.0249, 0.8777], ["O", 0.7869, 0.3308, 0.5476], ["O", 0.7284, 0.6464, 0.0572], ["O", 0.3711, 0.7209, 0.4717], ["O", 0.3121, 0.093, 0.883], ["O", 0.4919, 0.2453, 0.9546], ["O", 0.8596, 0.724, 0.275], ["Ti", 0.5308, 0.842, 0.5048], ["O", 0.9718, 0.2042, 0.1116], ["O", 0.7454, 0.185, 0.9263], ["O", 0.1327, 0.1146, 0.2842], ["O", 0.232, 0.3246, 0.7701], ["Ti", 0.3106, 0.8124, 0.0565], ["O", 0.7713, 0.9392, 0.8251], ["O", 0.0882, 0.0289, 0.4713], ["O", 0.6302, 0.7131, 0.489], ["Ti", 0.721, 0.0815, 0.5047], ["Ti", 0.0271, 0.7468, 0.2061], ["O", 0.0506, 0.4614, 0.8767], ["O", 0.5965, 0.6233, 0.8361], ["Ti", 0.6308, 0.9494, 0.7466], ["O", 0.5357, 0.5388, 0.3556], ["Be", 0.1226, 0.9802, 0.3351], ["O", 0.1121, 0.7031, 0.3522], ["O", 0.8038, 0.5077, 0.8097], ["Be", 0.6884, 0.3951, 0.6275], ["O", 0.558, 0.4672, 0.984], ["O", 0.3235, 0.1796, 0.1219], ["Ti", 0.656, 0.664, 0.6755], ["O", 0.1716, 0.5709, 0.5469], ["O", 0.991, 0.2733, 0.496], ["O", 0.3894, 0.5511, 0.7191], ["O", 0.7717, 0.5326, 0.3964], ["O", 0.155, 0.32, 0.3076], ["O", 0.4407, 0.1904, 0.6948], ["Ti", 0.8182, 0.2395, 0.1123], ["O", 0.9381, 0.6685, 0.5072], ["O", 0.5849, 0.1774, 0.4846], ["O", 0.4606, 0.3639, 0.1677], ["O", 0.3533, 0.7103, 0.9222], ["O", 0.5621, 0.1146, 0.1694], ["Ti", 0.581, 0.2186, 0.8104], ["Ti", 0.1424, 0.0476, 0.9151], ["Ti", 0.4276, 0.1576, 0.5122], ["Ti", 0.1266, 0.2071, 0.4287], ["O", 0.3702, 0.1064, 0.3493], ["O", 0.2423, 0.7711, 0.6939], ["Be", 0.9104, 0.7466, 0.6176], ["Ti", 0.187, 0.3797, 0.9279], ["O", 0.2728, 0.5501, 0.2809], ["Be", 0.3694, 0.9715, 0.3876], ["O", 0.8161, 0.3908, 0.0108], ["Be", 0.6822, 0.0257, 0.2133], ["O", 0.6439, 0.8824, 0.1745], ["O", 0.9836, 0.8586, 0.6473], ["O", 0.9055, 0.2609, 0.7596], ["Be", 0.8978, 0.2477, 0.6074], ["Ti", 0.4376, 0.5673, 0.8751], ["O", 0.4886, 0.8968, 0.3459], ["Ti", 0.7693, 0.7793, 0.1387], ["O", 0.5459, 0.8077, 0.6893], ["O", 0.4169, 0.3143, 0.3904], ["O", 0.7355, 0.0406, 0.3534], ["O", 0.8004, 0.0681, 0.1356], ["O", 0.0301, 0.5939, 0.1439], ["O", 0.4152, 0.9921, 0.537], ["O", 0.1805, 0.776, 0.1422], ["Ti", 0.1205, 0.4859, 0.2428], ["O", 0.6613, 0.9414, 0.5635], ["O", 0.2499, 0.9017, 0.3446], ["O", 0.64, 0.5194, 0.589], ["Ti", 0.2738, 0.1823, 0.7258], ["Ti", 0.9045, 0.3917, 0.8655], ["Be", 0.2644, 0.7926, 0.8273], ["O", 0.0025, 0.491, 0.3694], ["O", 0.8129, 0.3101, 0.2661], ["O", 0.9032, 0.8412, 0.0714], ["Ti", 0.294, 0.6487, 0.6064], ["O", 0.157, 0.3884, 0.1029], ["O", 0.0137, 0.9253, 0.251], ["Ti", 0.4466, 0.0834, 0.9953]]}, "run_times": ["r²SCAN and HSE06 on the channel's crystal in our DFT code (8 atoms): 26 s on 16 vCPUs (Intel Xeon).", "melt and quench of the insulator on the channel with PET-MAD, 10 runs (228 atoms): 713 to 1,749 s each on 16 vCPUs (AMD EPYC, Intel Xeon).", "r²SCAN relaxation of the stack in our DFT code, 10 runs (228 atoms): 120 to 302 s each on 16 vCPUs (AMD EPYC, Intel Xeon).", "melt, quench and vibrations of the glass with PET-MAD, on its energy's gradient, 6 runs (108 atoms): 2,911 to 4,713 s each on 4 vCPUs (AMD EPYC).", "r²SCAN relaxation of the glass in our DFT code, 6 runs (108 atoms): 158 to 647 s each on 16 vCPUs (AMD EPYC, Intel Xeon).", "levels of the glass in our DFT code, once with HSE06 and twice with dielectric-dependent PBE0, 6 runs (108 atoms): 266 to 341 s each on 16 vCPUs (AMD EPYC)."]}